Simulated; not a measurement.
{"formula": "Ag10Si4O13", "space_group": "P-1", "property": "point defect", "of": {"defect": "P on Si's site", "site": ["Si", "2i", 0.0716, 0.966, 0.2499]}, "method": {"name": "HSE06 supercell at one k-point, with the atoms held where r²SCAN left them after a search in PBEsol, and corrected for its size", "program": "VASP 6.6.1, with our DFT code for the band gap and the permittivities, and pydefect 0.10.1 for the correction"}, "notes": ["Only the nearest neighbours are listed, so longer bonds may be left out.", "A shallow level's depth isn't the hybrid's own, since the model takes its mass and permittivity from the study in r²SCAN.", "The remaining notes are on the crystal's structure and ground state.", "r²SCAN puts Cu's and Ag's filled d levels too high, so such a compound's gap is typically 0.8 to 1.5 eV too narrow, and can close."], "caution": "Some of these results are doubtful; see the notes after them.", "structure": {"cell": {"a": 7.996, "b": 9.211, "c": 11.367, "alpha": 112.49, "beta": 98.25, "gamma": 101.56}, "sites": [["Ag", "2i", 0.0114, 0.1968, 0.076], ["Ag", "2i", 0.1231, 0.5983, 0.1341], ["Ag", "2i", 0.1678, 0.7192, 0.4202], ["Ag", "2i", 0.1539, 0.4058, 0.4205], ["Ag", "2i", 0.2131, 0.1654, 0.5626], ["Ag", "2i", 0.3208, 0.3695, 0.9295], ["Ag", "2i", 0.3049, 0.0693, 0.0606], ["Ag", "2i", 0.3836, 0.7673, 0.0431], ["Ag", "2i", 0.4269, 0.8691, 0.3282], ["Ag", "2i", 0.4297, 0.267, 0.4076], ["Si", "2i", 0.0716, 0.966, 0.2499], ["Si", "2i", 0.2159, 0.577, 0.7451], ["Si", "2i", 0.2637, 0.9106, 0.7344], ["Si", "2i", 0.4464, 0.5118, 0.2511], ["O", "2i", 0.0158, 0.791, 0.1226], ["O", "2i", 0.1093, -0.005, 0.7082], ["O", "2i", 0.1154, 0.4093, 0.6166], ["O", "2i", 0.1572, 0.7287, 0.7216], ["O", "2i", 0.1691, 0.5797, 0.8793], ["O", "2i", 0.1768, 0.1185, 0.2231], ["O", "2i", 0.1893, 0.9588, 0.376], ["O", "2i", 0.2745, 0.4215, 0.1271], ["O", "2i", 0.3675, 0.8872, 0.6208], ["O", "2i", 0.3894, 0.5578, 0.3892], ["O", "2i", 0.3914, 0.0143, 0.8809], ["O", "2i", 0.4311, 0.6176, 0.7606], ["O", "2i", 0.4318, 0.3268, 0.7556]], "relaxed_in": "r²SCAN", "starting_structure": "a measured one from the Crystallography Open Database"}, "values": {"host_band_gap_eV": 1.63, "stable_charges": [1, 0], "transition_levels": [{"charges": "+1/0", "above_valence_band_eV": 1.58, "below_conduction_band_eV": 0.05, "kind": "shallow donor"}]}, "ground_state": {"method": "r²SCAN", "program": "our DFT code", "energy_above_hull_meV_per_atom": 23, "magnetic_order": "none"}, "notes_on_the_results": {"notes": ["Charges from +1 to −1 were calculated, in a supercell of 108 atoms whose images lie 10.9 Å apart. There, at one mean-value k-point, away from Γ, VASP relaxed 13 defect structures with PBEsol, and then, with r²SCAN, the best at each charge that the defect held. A relaxation stops, often at its first step in the second functional, once it is predicted to gain under 4 meV more in the first or 8 meV in the second, and that gain is counted. One that runs out of steps may have up to 50 meV left. The size correction (after Kumagai and Oba) uses a static permittivity of 9.8 to 15.2 by axis. Of three sites it is on the one that is lowest at a charge of +1, by 0.20 and 0.24 eV in PBEsol. Its other charges were started only there, and on another site its levels may differ. Of the four sites that Si has, only three were calculated.", "VASP then ran HSE06 on two of the defect's structures and on the perfect cell, with the atoms held. Those are the states that were stable in r²SCAN or might become so, and the hybrid hasn't tested any other charge. The valence-band top is the perfect cell's highest level, moved by r²SCAN's step from its k-point to the true top, and the gap of 1.6 eV is HSE06's by our DFT code.", "As the Fermi level rises through the gap, the defect's charge goes from +1 to 0. (+1/0) is shallow: no deeper state of its electron was found, and a hydrogen-like model with a calculated band mass of 0.52 free-electron masses binds it by roughly 0.052 eV. No negative state was found to be stable in the gap.", "Counting from the valence-band top, the study from r²SCAN's energies, in the same gap, has (+1/0) shallow, about 0.052 eV from the conduction-band bottom by a hydrogen-like model.", "At a charge of +1, it has 4 O at 1.53 to 1.57 Å, where Si had 4 O at 1.62 to 1.65 Å.", "In HSE06 some of the charge is in a band at a charge of 0, so that state is left out.", "At a charge of −1 the extra electrons spread widely from each of the search's usual starting structures that settled in PBEsol, whose conduction band lies too low. So four distorted starting structures were relaxed again at a k-point where that band lies 0.38 eV higher. The lowest structure that kept those electrons localised wasn't the best at that charge back at the usual k-point. A DX centre isn't ruled out.", "These further numbers aren't settled. A state at a charge of 0 isn't counted, since some of the charge is in a band. If it is counted, then by HSE06's own states, at +1 and 0, (+1/0) lies 0.29 eV inside the conduction band. The energy of so spread an electron depends on the cell. At its one k-point, the perfect crystal's lowest empty level lies 0.50 eV above the conduction-band bottom, and the electron gains up to 0.09 eV by exchange with itself.", "The remaining notes are on the crystal's structure and ground state.", "The crystal's relaxation moved far from the starting structure."], "on_the_method": {"known_error": "Twenty donors' levels were 0.13 eV from measured ones on average, but the eight deeper than 0.1 eV were 0.3 off and the worst 1.2."}}, "run_times": {"this_property": ["Our DFT code, r²SCAN single point (54 atoms, 18 k-points): 15 s on 16 vCPUs (AMD EPYC).", "Our DFT code, HSE06 single point with band energies (54 atoms, 12 k-points, bands at 1 k-point): 7.5 min on 32 vCPUs (AMD EPYC).", "Our DFT code, r²SCAN single point with band energies (54 atoms, 36 k-points, bands at 4 k-points): 28 s on 16 vCPUs (AMD EPYC).", "Our DFT code, r²SCAN DFPT Γ-point phonons, permittivity and Born charges with their ground state (54 atoms, 60 k-points, further k-points of its own for the field's response): 61 min on 16 vCPUs (AMD EPYC).", "pydefect, finite-size charge corrections, 14 runs: 2 to 4 s each on 4 vCPUs (Intel Xeon), summing to 30 s.", "Its runs, timed or not, include those on the perfect crystal, and the semilocal search for the defect's structures."]}}